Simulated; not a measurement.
{"formula": "LaPdSbH", "space_group": "P3m1", "property": "plasma frequency and Fermi velocity", "method": {"name": "r²SCAN", "program": "The DFT code and BoltzTraP2 26.3.1", "known_error": "In our tests on 28 metals, its plasma frequencies missed the measured ones by 13% in the median and were mostly too high, most of all in the magnets Fe and FeSn, at 1.7 and 2.6 times the measured."}, "notes": ["BoltzTraP2 interpolated the bands from 304 irreducible k-points. The sums over the Fermi surface are at 300 K, without spin–orbit coupling. The plasma frequency is Drude's, unscreened. All electrons are taken to have one mean free path λ, which isn't calculated. Correlations that make electrons heavier are left out."], "structure": {"cell": {"a": 4.591, "c": 4.275}, "sites": [["La", "1a", 0, 0, 0], ["Pd", "1b", "1/3", "2/3", 0.4457], ["Sb", "1c", "2/3", "1/3", 0.5209], ["H", "1b", "1/3", "2/3", 0.0391]], "relaxed_in": "r²SCAN", "starting_structure": "a calculated one from the Alexandria database"}, "values": {"plasma_frequency_eV": 3.91, "rms_fermi_velocity_1e5_m_per_s": 7.4, "resistivity_times_mean_free_path_1e-16_ohm_m2": 24.1, "lowest_plasma_frequency_eV": 3.07, "highest_plasma_frequency_eV": 5.19, "resistivity_times_mean_free_path_along_best_axis_1e-16_ohm_m2": 13.8, "resistivity_times_mean_free_path_along_worst_axis_1e-16_ohm_m2": 38.8}, "ground_state": {"method": "r²SCAN", "program": "dft", "energy_above_hull_meV_per_atom": 0, "magnetic_order": "none"}, "notes_on_the_results": {"notes": ["The plasma frequency is 3.07 eV in the ab plane and 5.19 along c, with a root mean square of 3.91. On their own k-mesh, these sums have 0.21 states per eV and atom at the Fermi level.", "The resistivity times λ is 38.8 × 10⁻¹⁶ Ω m² in the ab plane and 13.8 along c, with a harmonic mean of 24.1."]}, "run_times": {"this_property": ["r²SCAN single point with band energies, 3 runs (4 atoms, 675 k-points): from 13 s (bands at 119 k-points) to 37 s (bands at 320 k-points) on 4 vCPUs (Intel Xeon), summing to 70 s.", "BoltzTraP2, band interpolation and Boltzmann transport, 2 runs (4 atoms, 3 bands): 9 s (119 irreducible k-points) and 9 s (304 irreducible k-points) on 4 vCPUs (Intel Xeon).", "Together these used 5.9 vCPU-minutes."]}}